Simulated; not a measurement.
{"formula": "BaBiO2Cl", "space_group": "Cmcm", "property": "spin–orbit splittings at the band edges", "method": {"name": "r²SCAN with spin–orbit coupling", "program": "dft", "known_error": "In our tests on 11 semiconductors with no atom heavier than tellurium, r²SCAN's split-off energies were typically 5% under the measured ones (in Carrier and Wei, arXiv:cond-mat/0403409), while its gaps are usually too narrow, and its spin splittings have had only one test against measurement (Sakano et al., arXiv:1205.3005)."}, "notes": ["The bands, and so the gap, were made self-consistent with spin–orbit coupling, with no atom moved.", "The crystal has an inversion, which with time reversal keeps every level twofold, so no band's spins are split.", "Coordinates of k are in the reciprocal axes of the conventional cell.", "The remaining notes are on the crystal's structure and ground state.", "With spin–orbit coupling a gap in r²SCAN is usually too narrow, so it needn't be nearer the real one than the gap without."], "values": {"r²SCAN_gap_without_the_coupling_eV": 3.7, "r²SCAN_gap_with_the_coupling_eV": 3.39, "valence_top_at": "zone-boundary point k = (0.5, 0.5, 0)", "conduction_bottom_at": "near k = (0.33, 0, 0)", "valence_spin_splitting_meV": 0, "valence_spin_splitting_coefficient_α_eV_Å": 0, "conduction_spin_splitting_meV": 0, "conduction_spin_splitting_coefficient_α_eV_Å": 0}, "measured": ["Measured: band gap 3.71 eV (powder, UV-vis diffuse reflectance)."], "structure": {"cell": {"a": 5.919, "b": 13.066, "c": 5.712}, "sites": [["Ba", "4c", 0, 0.1186, 0.25], ["Bi", "4c", 0, 0.4244, 0.25], ["O", "8e", 0.2743, 0, 0], ["Cl", "4c", 0, 0.7535, 0.25]], "relaxed_in": "r²SCAN", "starting_structure": "a calculated one from the Materials Project"}, "ground_state": {"method": "r²SCAN", "program": "dft", "energy_above_hull_meV_per_atom": 0, "magnetic_order": "none"}, "notes_on_the_results": {"notes": ["Without the coupling, neither edge is a threefold level that lies clear of the other bands, so no split-off energy is given.", "The remaining notes are on the crystal's structure and ground state.", "Without spin–orbit coupling, a wide gap in r²SCAN of an oxide of Bi is typically within about 10% of the measured edge of absorption."]}, "run_times": {"this_property": ["r²SCAN+SOC single point with band energies (10 atoms, 48 k-points, with a search for the band edges over many further k-points): 14 s on 16 vCPUs (AMD EPYC)."]}}